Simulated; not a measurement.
{"formula": "Na2Ir(OH)6", "space_group": "P-1", "property": "effective masses", "method": {"name": "r²SCAN+rVV10 without spin–orbit coupling or phonons, as the bare bands' conductivity masses, averaged over each edge's carriers at 300 K", "program": "The DFT code and BoltzTraP2 26.3.1", "known_error": "We have no test on magnets or on bands as narrow as its electrons' and holes', whose masses depend strongly on the functional, and whose real carriers often hop as small polarons."}, "notes": ["A carrier's mass is the harmonic mean over directions.", "The distance to the next band is the least at one k-point, among the states within 0.1 eV of the edge.", "Spin–orbit coupling on its heavy atoms can change the masses markedly.", "The moments are held in their order, which a real crystal may have lost at 300 K. Another order, even of nearly the same energy, can halve or double a heavy mass.", "Values are capped at 50 mₑ. A heavier mass is only rough, and the interpolation's noise can make it far too light.", "The remaining notes are on the crystal's structure and ground state.", "Without a U, the gap in r²SCAN+rVV10 of a compound with moments on an open d shell can be several times too narrow.", "The magnetic orders were compared without spin–orbit coupling, which is strong on Ir, and can change which is lowest.", "r²SCAN+rVV10 can choose the wrong magnetic order, or give one to a crystal that really has none."], "caution": "Some of these results are doubtful; see the notes after them.", "values": {"electron_mass_mₑ": 44, "electron_masses_by_direction_mₑ": {"at 16° from [10−1]": 25, "at 7° from [1−11]": "over 50", "at 15° from b": "over 50"}, "electron_mass_within_layers_mₑ": 38, "electron_density_of_states_mass_mₑ": 16, "effective_density_of_conduction_states_at_300_K_per_cm3": 1.6e+21, "distance_to_the_next_conduction_band_of_its_spin_eV": 2.51, "hole_mass_mₑ": 7.5, "hole_masses_by_direction_mₑ": {"at 17° from [10−1]": 4.1, "at 17° from b": 6.6, "along [1−11]": "over 50"}, "hole_mass_within_layers_mₑ": 6.8, "hole_density_of_states_mass_mₑ": 7.6, "effective_density_of_valence_states_at_300_K_per_cm3": 5.2e+20, "distance_to_the_next_valence_band_of_its_spin_eV": 0.22}, "structure": {"cell": {"a": 5.643, "b": 5.706, "c": 5.725, "alpha": 60.53, "beta": 61.25, "gamma": 60.99}, "sites": [["Na", "2i", 0.3362, 0.3307, 0.3349], ["Ir", "1a", 0, 0, 0], ["O", "2i", 0.0915, 0.3632, 0.7871], ["O", "2i", 0.2076, 0.9185, 0.6259], ["O", "2i", 0.3733, 0.7912, 0.0753], ["H", "2i", 0.1078, 0.8244, 0.6208], ["H", "2i", 0.1738, 0.3811, 0.8895], ["H", "2i", 0.3749, 0.8598, 0.1991]], "relaxed_in": "r²SCAN+rVV10", "starting_structure": "a calculated one from the Open Quantum Materials Database"}, "ground_state": {"method": "r²SCAN+rVV10", "program": "dft", "energy_above_hull_meV_per_atom": 21, "magnetic_order": "antiferromagnetic"}, "notes_on_the_results": {"notes": ["Electrons: 25.3 mₑ at 16° from [10−1], 67 at 7° from [1−11] and 71 at 15° from b, with a harmonic mean of 43.6. Within the layers the mass runs from 26.6 mₑ at 3° from [10−1] to 68 at 20° from the normal to the ac plane, with a harmonic mean of 38.2, or 34.7 with the heavier counted as 50. Their density-of-states mass, with all bands and valleys, is 16.3 mₑ. At the edge's own wavevector, the next band of its spin lies 2.60 eV higher. Among the states within 0.1 eV of the edge, that vertical distance falls to about 2.51 eV.", "Holes: 4.13 mₑ at 17° from [10−1], 6.57 at 17° from b and 170 along [1−11], with a harmonic mean of 7.49. Within the layers the mass runs from 4.23 mₑ at 5° from [10−1] to 17.7 at 20° from the normal to the ac plane, with a harmonic mean of 6.83. Their density-of-states mass, with all bands and valleys, is 7.55 mₑ. At the edge's own wavevector, the next band of its spin lies 0.27 eV lower. Among the states within 0.1 eV of the edge, that vertical distance falls to about 0.22 eV.", "The gap of these bands, 0.58 eV, is well under HSE06's, 1.99, but HSE06 can overstate the gaps of such compounds, so either may be the nearer.", "The real crystal may be a metal, without these band edges.", "The magnetic cell is twice as large as the crystal's primitive cell. That folds the bands, so the next band can be the same one, brought from another wavevector.", "The remaining notes are on the crystal's structure and ground state.", "The crystal's relaxation began in space group R-3 with 15 atoms in the primitive cell, and didn't keep that symmetry."]}, "run_times": {"this_property": ["r²SCAN+rVV10 single point with band energies, 4 runs (30 atoms, 150 k-points, spin-polarised): from 26 s (bands at 101 k-points) to 41 s (bands at 320 k-points) on 16 vCPUs (AMD EPYC), summing to 2.4 min.", "BoltzTraP2, band interpolation and Boltzmann transport (30 atoms, 6 bands, 354 irreducible k-points): 4 s on 4 vCPUs (AMD EPYC).", "Together these used 38 vCPU-minutes."]}}